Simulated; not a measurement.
{"formula": "Y2RuAuC", "space_group": "P4/mmm", "property": "electric field gradients and quadrupole couplings", "method": {"name": "r²SCAN", "program": "dft", "known_error": "These runs use's own PAW data, which differ from the ground state's."}, "notes": ["The gradients are for atoms at rest. Vzz is the tensor's principal value of largest size. A coupling is the size of eQVzz/h, for the isotope's tabulated quadrupole moment Q (Stone, IAEA, INDC(NDS)-0833, 2021).", "Spin–orbit coupling is left out, which can move the gradients at and beside Au. In our tests it moved some heavy elements' by next to nothing, and Bi's in Bi₂Se₃ by over half."], "caution": "Some of these results are doubtful; see the notes after them.", "structure": {"cell": {"a": 4.975, "c": 3.857}, "sites": [["Y", "2e", 0, 0.5, 0.5], ["Ru", "1a", 0, 0, 0], ["Au", "1c", 0.5, 0.5, 0], ["C", "1b", 0, 0, 0.5]], "relaxed_in": "r²SCAN", "starting_structure": "a calculated one from the Alexandria database"}, "values": {"sites": {"Y": {"Vzz_1e21_V_per_m2": -14.5, "asymmetry": 0.44}, "Ru": {"Vzz_1e21_V_per_m2": -31.8, "asymmetry": 0.0, "isotope": "101Ru", "quadrupole_coupling_size_MHz": 353, "highest_NQR_line_MHz": 106}, "Au": {"Vzz_1e21_V_per_m2": 2.66, "asymmetry": 0.0, "Vzz_axis": "along c", "isotope": "197Au", "quadrupole_coupling_size_MHz": 35.2, "highest_NQR_line_MHz": 17.6}, "C": {"Vzz_1e21_V_per_m2": -3.55, "asymmetry": 0.0}}}, "ground_state": {"method": "r²SCAN", "program": "dft", "energy_above_hull_meV_per_atom": 0, "magnetic_order": "none"}, "notes_on_the_results": {"notes": ["At Au, a coarser mesh of k-points changes the gradient by 9%.", "By Löwdin's projections in the DFT code, Au's d orbitals hold 9.64 electrons, and dxy + dx²−y² − (dxz + dyz)/2 − dz² is +0.03, with z along the axis of Vzz. These counts move charge from anions to cations, so they compare only between sites with like neighbours, and to about 0.03 electron. A positive imbalance makes Vzz more positive, but uneven p orbitals, which aren't counted, often outweigh it.", "The gradient at Au is less sure than the known error says. Those of linear gold(I) were 11 to 38% too small, and those of square-planar gold(III) up to 1.9 mm/s off, most of all where the measured one is near zero.", "At Y, Ru and C, a coarser mesh of k-points may change the gradient by up to a quarter, or by 0.04 × 10²¹ V/m² where it is small."]}, "run_times": {"this_property": ["r²SCAN single point with electric field gradients (5 atoms, 4,032 k-points): 34 s on 4 vCPUs (Intel Xeon).", "r²SCAN single point with electric field gradients on a coarser k-mesh as a check (5 atoms, 1,944 k-points): 19 s on 4 vCPUs (Intel Xeon).", "r²SCAN single point (5 atoms, 882 k-points): 8 s on 4 vCPUs (AMD EPYC).", "Together these used 4.1 vCPU-minutes."]}}